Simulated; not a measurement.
{"formula": "Tl2ZnSnBr6", "space_group": "R-3", "property": "refractive index and optical absorption", "method": {"name": "r²SCAN+rVV10 by independent particles, moved to HSE06's gap, without excitons, local fields, phonons or spin–orbit coupling", "program": "dft", "known_error": "In our tests on 54 crystals with direct gaps over 1.2 eV, it missed the refractive index measured below the gap by 3% on average, while Abbe numbers were about a quarter too high, and absorption near the edge was often only half the measured."}, "notes": ["The onsets share the error of HSE06's gap. In our tests on 150 semiconductors to which it gave 1 to 4 eV, HSE06 missed the measured gap by 0.3 eV on average, and was up to about 1 eV too narrow in ionic ones.", "In our tests on five halides of Tl or Pb, HSE06's gap with the coupling was 0.4 to 1.0 eV narrower than the measured one.", "Coordinates of k are in the reciprocal axes of the conventional cell.", "The remaining notes are on the crystal's structure and ground state.", "Without spin–orbit coupling, the gap in r²SCAN+rVV10 of a halide of Tl or Pb is typically about 10% too narrow."], "caution": "Some of these results are doubtful; see the notes after them.", "values": {"refractive_index_at_long_wavelengths": 2.27, "electronic_permittivity": 5.16, "refractive_index_at_589_nm": 2.44, "refractive_index_at_589_nm_by_polarisation": {"across c": 2.48, "along c": 2.37}, "birefringence_at_long_wavelengths": 0.081, "birefringence_at_589_nm": 0.112, "abbe_number": null, "onset_of_direct_absorption_at_1_per_μm_eV": 2.86, "onset_above_band_gap_eV": 0.51, "onset_of_direct_absorption_at_10_per_μm_eV": 2.94, "direct_absorption_at_589_nm_per_μm": 0, "efficiency_of_an_ideal_solar_cell_0.5_μm_thick_by_direct_absorption_percent": 5.0}, "structure": {"cell": {"a": 7.769, "c": 17.975}, "sites": [["Tl", "6c", 0, 0, 0.236], ["Zn", "3a", 0, 0, 0], ["Sn", "3b", 0, 0, 0.5], ["Br", "18f", 0.0272, 0.4371, 0.7489]], "relaxed_in": "r²SCAN+rVV10", "starting_structure": "a calculated one from the Alexandria database"}, "ground_state": {"method": "r²SCAN+rVV10", "program": "dft", "energy_above_hull_meV_per_atom": 70, "magnetic_order": "none"}, "notes_on_the_results": {"notes": ["Every transition is moved up by 0.47 eV, which makes the least direct gap 2.86 eV, as in HSE06. The band gap in HSE06 is 2.35 eV, and without phonons nothing is absorbed between the two.", "The transition across r²SCAN+rVV10's least direct gap, at the zone-boundary point k = (0.5, 0, 0.5), is allowed: its Kane energy 2|p|²/m is 2.14 eV, as a mean over polarisations (2.9 across c and 0.61 along c).", "The polarisations' onsets lie close together: their spread, from where one reaches 1 per μm to where all do, is 0.01 eV.", "Up to 10 eV, the mean ε₂, smoothed by 0.1 eV, has peaks of 3.7 at 3.3 eV and 8.5 at 6.3 eV.", "The mean index rises by 0.1912 from 656 to 486 nm, for an Abbe number of 7.6, which doesn't count, since with phonons the crystal would absorb some of that light across its indirect gap.", "Sunlight (AM1.5G) offers 8.2 mA/cm² above the band gap of 2.35 eV, of which a film 500 nm thick on a mirror, with no reflection at its front, absorbs 2.7 by direct transitions. With only the radiative loss of a perfect absorber with that gap, a film's efficiency would be 5.0%. With so indirect a gap a real film also absorbs with a phonon's help, as silicon does, and could be far more efficient.", "Spin–orbit coupling, which is left out, narrows the least direct gap by 0.06 eV, and may move the onsets by as much.", "The remaining notes are on the crystal's structure and ground state.", "The crystal's relaxation began in space group R3 with 10 atoms in the primitive cell, and ended within 0.03 Å of the higher symmetry of space group R-3."]}, "run_times": {"this_property": ["HSE06 single point with band energies, 2 runs (10 atoms, 3×3×3 k-mesh): 9 s (bands at 1 k-point) and 35 s (bands at 3 k-points) on 16 vCPUs.", "r²SCAN+rVV10 single point with independent-particle optics (10 atoms, 4×4×4 k-mesh, 102 bands, k·p interpolation between the k-points): 23 s on 4 vCPUs (AMD EPYC).", "r²SCAN+rVV10 single point with independent-particle optics (10 atoms, 4×4×4 k-mesh, 1 k-point for the optics, 20 empty bands): 17 s on 4 vCPUs (AMD EPYC).", "Together these used 14 vCPU-minutes."]}}